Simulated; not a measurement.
{"formula": "Na2CaPuBr8", "space_group": "P2/m", "property": "refractive index and optical absorption", "method": {"name": "r²SCAN+rVV10 by independent particles, moved to HSE06's gap, without excitons, local fields, phonons or spin–orbit coupling", "program": "dft", "known_error": "We have no test on magnets, and in our tests on 54 other crystals with direct gaps over 1.2 eV, it missed the refractive index measured below the gap by 3% on average."}, "notes": ["Spin–orbit coupling, which is left out, splits a partly filled f shell, and may change the gap and this spectrum markedly.", "The onsets share the error of HSE06's gap. We have no test on such magnets, and in our tests on four magnetic dioxides of actinides HSE06 missed the measured gap by 0.3 eV on average.", "Coordinates of k are in the reciprocal axes of the conventional cell.", "The remaining notes are on the crystal's structure and ground state.", "A partly filled 5f shell has several states in r²SCAN, and a calculation can end in one that is up to 0.1 eV per atom above the lowest, with another gap and another ranking of the magnetic orders.", "r²SCAN puts the filled 5f levels of plutonium too high and the empty ones too low, so the real gap may be much wider than r²SCAN's, as it was by 1.5 to 2 eV in our tests of three dioxides.", "r²SCAN+rVV10 can choose the wrong magnetic order, or give one to a crystal that really has none."], "caution": "Some of these results are doubtful; see the notes after them.", "values": {"refractive_index_at_long_wavelengths": 1.93, "electronic_permittivity": 3.71, "refractive_index_at_589_nm": 1.94, "refractive_index_at_589_nm_by_polarisation": {"at 34° from a": 1.82, "along b": 1.88, "at 36° from c": 2.12}, "birefringence_at_long_wavelengths": 0.057, "birefringence_at_589_nm": 0.301, "abbe_number": null, "onset_of_direct_absorption_at_1_per_μm_eV": 1.4, "onset_above_band_gap_eV": 0.04, "onset_of_direct_absorption_at_10_per_μm_eV": 4.38, "direct_absorption_at_589_nm_per_μm": 6.0, "efficiency_of_an_ideal_solar_cell_0.5_μm_thick_by_direct_absorption_percent": 29.5}, "structure": {"cell": {"a": 6.463, "b": 8.614, "c": 6.908, "beta": 91.98}, "sites": [["Na", "2i", 0, 0.2382, 0], ["Ca", "1g", 0.5, 0, 0.5], ["Pu", "1h", 0.5, 0.5, 0.5], ["Br", "2m", 0.2435, 0, 0.1692], ["Br", "2n", 0.2515, 0.5, 0.1691], ["Br", "4o", 0.2621, 0.2637, 0.6503]], "relaxed_in": "r²SCAN+rVV10", "starting_structure": "a calculated one from the Alexandria database"}, "ground_state": {"method": "r²SCAN+rVV10", "program": "dft", "energy_above_hull_meV_per_atom": 37, "magnetic_order": "ferromagnetic", "kind_of_order_is_decided_in_this_method": false}, "notes_on_the_results": {"notes": ["Every transition is moved up by 0.81 eV, which makes the least direct gap 1.37 eV, as in HSE06. That is also its band gap, to within 0.02 eV.", "The transition across r²SCAN+rVV10's least direct gap, at the zone-boundary point k = (0.5, 0, 0), is forbidden or nearly so: its Kane energy 2|p|²/m is under 0.01 eV. No transition at that point up to 3.0 eV higher has a mean Kane energy of 1 eV.", "Some polarisation reaches 1 per μm at 1.38 eV, and at 1.57 eV all of them do, a spread of 0.20 eV. The first polarisation lies along b and the last along b, 0° apart. In between, the strongest absorption falls back to 1.1 per μm, at 1.49 eV.", "Up to 8 eV, the mean ε₂, smoothed by 0.1 eV, has peaks of 1.2 at 1.9 eV, 1.2 at 4.5 eV, 2.0 at 6.1 eV and 4.0 at 7.3 eV.", "Light of 589 nm lies above the direct gap, so the index there is the real part of a complex one, which we haven't tested and which can change fast with the wavelength. The mean index doesn't rise from 656 nm to 486, where it is 1.90 and 1.84, so it has no Abbe number.", "Sunlight (AM1.5G) offers 34.2 mA/cm² above the band gap of 1.36 eV, of which a film 500 nm thick on a mirror, with no reflection at its front, absorbs 30.1. With only the radiative loss of a perfect absorber with that gap, a film's efficiency would be 29.5%. That is as uncertain as the absorption near the edge.", "The shift exceeds the gap that it corrects, so the strength of the absorption near the edge is uncertain. Where that absorption is strong, the index is uncertain too, even at long wavelengths. In a magnet one shift for all transitions is crude, and those within an ion's own shell, which colour many such crystals, are missing. With Pu, spin–orbit coupling could lower the edge by anything from almost nothing to about 1.2 eV, and no value from this spectrum is corrected for that. If p, d or f levels of Pu form a band edge, spin–orbit coupling mixes them, which can brighten a weak or forbidden transition, though not one that parity forbids, and can shrink the spread between polarisations. r²SCAN+rVV10 misplaces the f levels of Pu, so the transitions from or to them are unreliable.", "The remaining notes are on the crystal's structure and ground state.", "The ground state's moments on plutonium are the spins alone, without the orbital moments that spin–orbit coupling brings. The real moments on plutonium, and their order, may be quite different, or they may vanish.", "The magnetic order is undecided, since the lowest states are too close to rank with confidence."]}, "run_times": {"this_property": ["HSE06 single point with band energies, 2 runs (12 atoms, 24 k-points, bands at 5 k-points, spin-polarised): 8.2 to 10 min each on 16 vCPUs (Intel Xeon).", "PBEsol+U single point, 3 runs (12 atoms, 8 k-points, spin-polarised): 24 s to 1.7 min each on 4 vCPUs (Intel Xeon), summing to 2.8 min.", "PBEsol+U search for the lowest filling of the orbitals (12 atoms, 8 k-points, spin-polarised, light settings): 5.0 min on 4 vCPUs (Intel Xeon).", "r²SCAN+rVV10 single point with independent-particle optics, 2 runs (12 atoms, 120 k-points, spin-polarised): 49 s (1 k-point for the optics, 37 empty bands) and 7.4 min (84 empty bands, k·p interpolation between the k-points) on 16 vCPUs.", "Together these used 7.7 vCPU-hours."]}}